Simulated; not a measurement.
{"formula": "Ir5Sn6Bi", "space_group": "I4mm", "property": "orbital make-up of the electronic states", "method": {"name": "r²SCAN, with Löwdin's projections of the states", "program": "our DFT code", "known_error": "In our tests on 61 crystals, our DFT code and VASP agreed within 0.05 eV on a centre and 1 point on a share nine times in ten, but another choice of orbitals often changes a share by 10 to 60% of itself, and typically moves a centre by 0.1 eV, or by 0.3 for an early metal's d and 0.7 for a metal's p."}, "notes": ["Our DFT code projects the states on free atoms' orbitals, made orthogonal by Löwdin's method, and our own script averages over energy, so counts and shares are approximate.", "A shell's centre is the mean energy of the middle 80% of its filled states, over all its element's atoms, and its marks are the means around their 10% and 90% points. Its count includes its share of the bonds, so a formally empty shell has one too.", "Energies are from the Fermi level, and states are counted down to −12 eV, or −17 for Sn 5s, Sn 5p, Bi 6s and Bi 6p. A shell may have gaps between its marks, so its centre is a mean and needn't be a level. Weight in a distant band can pull a mark far out, and the centre too.", "Densities of states are of both spins, and are converged to about 5%, except beside narrow peaks and in dips. Those at the Fermi level are averaged over about 0.1 eV, so beside a steep edge they take in its tail.", "The rest of the states lies in shells that aren't named, such as most elements' outer s, or in no orbital, as between the atoms. Most metals' empty p shells aren't projected on, so their neighbours' counts and shares take in part of that weight.", "These states are calculated without spin–orbit coupling, which would split Bi 6p, Ir 5d and Sn 5p."], "values": {"filled_shells": {"Ir 5d": {"electrons_per_atom": 8.2, "centre_eV": -3.13, "lower_mark_eV": -5.5, "upper_mark_eV": -1.3}, "Sn 5s": {"electrons_per_atom": 1.4, "centre_eV": -8.17, "lower_mark_eV": -10.6, "upper_mark_eV": -3.2}, "Sn 5p": {"electrons_per_atom": 2.5, "centre_eV": -4.28, "lower_mark_eV": null, "upper_mark_eV": -1.4}, "Bi 6s": {"electrons_per_atom": 1.8, "centre_eV": -11.69, "lower_mark_eV": -12.7, "upper_mark_eV": -5.5}, "Bi 6p": {"electrons_per_atom": 3.2, "centre_eV": -3.94, "lower_mark_eV": -7.0, "upper_mark_eV": -0.8}}, "states_at_the_fermi_level_per_eV_per_atom": 0.14, "mean_states_per_eV_per_atom_in_ranges_from_the_fermi_level": {"−1.5 to 0 eV": 0.46, "−0.3 to 0 eV": 0.1, "0 to 0.3 eV": 0.19, "0 to 1.5 eV": 0.4}, "shares_at_the_fermi_level_percent": {"Ir 5d": 40, "Sn 5p": 24, "Sn 5s": 14, "Bi 6p": 10, "Bi 6s": 1, "the rest": 11}, "states_at_the_fermi_level_per_eV_per_atom_of_its_element": {"Ir 5d": 0.13, "Sn 5s": 0.04, "Sn 5p": 0.065, "Bi 6s": 0.021, "Bi 6p": 0.17}}, "structure": {"cell": {"a": 8.615, "c": 6.569}, "sites": [["Ir", "2a", 0, 0, 0], ["Ir", "8d", 0.248, 0, 0.3143], ["Sn", "4b", 0, 0.5, 0.0739], ["Sn", "8c", 0.2154, 0.2154, 0.9893], ["Bi", "2a", 0, 0, 0.5916]], "relaxed_in": "r²SCAN", "starting_structure": "a calculated one, made by putting other elements into a structure from the Materials Project or the Crystallography Open Database and relaxing it with the learned potential PET-OMat"}, "ground_state": {"method": "r²SCAN", "program": "our DFT code", "energy_above_hull_meV_per_atom": 32, "magnetic_order": "none"}, "notes_on_the_results": {"notes": ["Part of Sn 5p lies far down, among the s bands, which pull its lower mark down to −8.6 eV, so that isn't given as a value.", "Within 1.5 eV of the Fermi level the density of states, per eV and atom and averaged over about 0.1 eV, is highest (0.87) at the lower end of that range. Within 1.5 eV of the Fermi level it is lowest (0.096) at −0.15 eV."]}, "run_times": {"this_property": ["Our DFT code, r²SCAN single point with density of states (12 atoms, 7×7×7 k-mesh, 13×13×13 k-mesh for the density of states): 57 s on 16 vCPUs (AMD EPYC)."]}}